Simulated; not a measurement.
{"formula": "(NH4)2S5", "space_group": "P2_1/c", "property": "relaxed structure and formation energy", "method": {"name": "r²SCAN+rVV10", "program": "dft", "known_error": "On molecular and organic crystals with hydrogen in our tests, none with a Hubbard U, it put 14 formation energies 0.1 eV per atom below their measured enthalpies, and made volumes 5% too small, on average. Its competing phases and elements may have used any of our builds. Put on one zero, their energies agreed within 0.13 meV per atom in nine of ten, but about one magnetic run in fifty ended in another state."}, "notes": ["The hull is built from a list of measured and predicted phases of these elements, in the same method. Most of those were relaxed by a learned potential and then loosely by DFT, which in a few left the potential's cell as it was.", "The formation energy leaves out zero-point energy, which matters with so much hydrogen, and in our tests those of compounds rich in N–H bonds lay 0.06 to 0.19 eV per atom below their measured enthalpies.", "The cohesive energy is relative to free atoms, and not to free molecules.", "A label such as N1 counts that element's sites, in the structure's order.", "Our list of phases has no other structure of this formula, so none was compared.", "In a crystal of molecules, the gap in r²SCAN+rVV10 was typically 35 to 45% narrower than by G₀W₀ in our tests."], "structure": {"cell": {"a": 5.317, "b": 16.006, "c": 9.31, "beta": 105.01}, "sites": [["N", "4e", 0.1462, 0.026, 0.2162], ["N", "4e", 0.2444, 0.1664, 0.5914], ["H", "4e", 0.022, 0.045, 0.2788], ["H", "4e", 0.0812, 0.5315, 0.6712], ["H", "4e", 0.0864, 0.1289, 0.5376], ["H", "4e", 0.1396, 0.0686, 0.131], ["H", "4e", 0.2259, 0.2252, 0.5429], ["H", "4e", 0.2397, 0.1706, 0.7021], ["H", "4e", 0.3351, 0.023, 0.2834], ["H", "4e", 0.4144, 0.1394, 0.5825], ["S", "4e", 0.1755, 0.1459, 0.9291], ["S", "4e", 0.2451, 0.6977, 0.3526], ["S", "4e", 0.2736, 0.5683, 0.073], ["S", "4e", 0.3898, 0.6825, 0.1702], ["S", "4e", 0.4377, 0.6113, 0.5098]], "relaxed_in": "r²SCAN+rVV10", "before_relaxation": {"source": "a measured one from the Crystallography Open Database", "space_group": "P2_1/c", "cell": {"a": 5.427, "b": 16.225, "c": 9.43, "beta": 105.31}, "sites": [["N", "4e", 0.1476, 0.0244, 0.2172], ["N", "4e", 0.2409, 0.1678, 0.5948], ["H", "4e", 0.047, 0.041, 0.271], ["H", "4e", 0.087, 0.53, 0.671], ["H", "4e", 0.111, 0.137, 0.547], ["H", "4e", 0.136, 0.057, 0.144], ["H", "4e", 0.233, 0.218, 0.554], ["H", "4e", 0.241, 0.173, 0.698], ["H", "4e", 0.304, 0.02, 0.279], ["H", "4e", 0.375, 0.141, 0.582], ["S", "4e", 0.1761, 0.1456, 0.9317], ["S", "4e", 0.254, 0.6954, 0.3517], ["S", "4e", 0.2734, 0.5693, 0.0737], ["S", "4e", 0.3899, 0.6817, 0.1694], ["S", "4e", 0.4469, 0.6098, 0.5043]]}}, "values": {"formation_energy_eV_per_atom": -0.3, "energy_above_hull_meV_per_atom": 0, "cohesive_energy_eV_per_atom": 3.21, "band_gap_eV": 2.34, "gap_is_direct": false, "least_direct_gap_eV": 2.35, "density_g_per_cm3": 1.7, "volume_Å3_per_atom": 12.76, "magnetic_order": "none", "dimensions_of_bonding": 0, "is_polar": false, "nearest_neighbours_Å": {"N–H": 1.02, "S–S": 2.05}, "neighbours": {"N1 and N2": "4 H at 1.02 to 1.05 Å", "H1, H2, H4, H5, H6 and H7": "1 N at 1.03 to 1.04 Å, facing 1 S at 2.26 to 2.37 Å (N–H···S 159 to 178°)", "H3": "1 N at 1.05 Å, facing 1 S at 2.15 Å (N–H···S 171°)", "H8": "1 N at 1.02 Å, facing 1 S at 2.72 Å (N–H···S 153°)", "S1 and S3": "1 S at 2.06 Å", "S2, S4 and S5": "2 S at 2.05 to 2.08 Å (106 to 110° apart)"}, "lowest_mixture_of_other_formulas": [{"formula": "(NH4)2S", "space_group": "Fm-3m", "share_of_atoms": 0.733, "formation_energy_eV_per_atom": -0.377, "structure_is_from": "OQMD"}, {"formula": "S", "share_of_atoms": 0.267}], "energy_above_that_mixture_meV_per_atom": -24}, "measured": ["Measured at an unlisted temperature: a = 5.427 Å, b = 16.225 Å, c = 9.430 Å and β = 105.31° (Zeitschrift für Kristallographie 172, 153, 1985; COD 8104467). The relaxed volume is 4.4% smaller. In the measured cell, the relaxed fractional coordinates put every atom but H within 0.09 Å of its measured place, and every H within 0.23 Å. A measured place of H is often rough, above all where it was found with X-rays, which hardly see H and put it too near the atom that it is bonded to.", "Measured on (NH4)2S5 (phase not stated): formation enthalpy -69.4 kcal/mol (298 K).", "Measured: volume 13.35 Å³/atom (diffraction)."], "notes_on_the_results": {"notes": ["DFT reaches this structure both by itself and after a learned potential has taken the relaxation's first steps. No distortion of lower symmetry was looked for, except any that an order of spins or orbitals brings, so the crystal may be unstable against one.", "The strongest bonds, judged by their lengths, form separate NH₄ and S₅ groups, and the shortest contact between those is H–S at 2.15 Å. Between atoms other than H it is N–S at 3.19 Å.", "The formation energy is relative to N₂ molecules, H₂ molecules and orthorhombic S₈.", "The relaxed crystal is itself among the listed phases, one from the Materials Project, and the Materials Project or the COD lists a sample in its space group.", "No moments survive from a start with parallel spins.", "The band gap is indirect, from the zone-boundary point k = (0.5, 0, 0) to a point near k = (0.49, 0, −0.29). At their nearest, the two edges' k-points lie 0.20 Å⁻¹ apart. The least direct gap lies at a point near k = (0.48, 0, −0.27). Here k is in the reciprocal axes of the conventional cell."]}, "run_times": {"relaxation_and_ground_state": ["The learned potential PET-MAD, first guess at the structure, which DFT may not use (60 atoms): 29 s on 4 vCPUs (AMD EPYC).", "r²SCAN+rVV10 single point, 2 runs (60 atoms, 12 k-points, spin-polarised): 13 to 14 s each on 16 vCPUs (AMD EPYC).", "r²SCAN+rVV10 relaxation, 3 runs (60 atoms): from 17 s (8 k-points, 9 steps) to 36 s (12 k-points, 14 steps) on 16 vCPUs (AMD EPYC), summing to 72 s.", "r²SCAN+rVV10 single point with band energies, 2 runs (60 atoms, 12 k-points): 14 s (bands at 16 k-points) and 25 s (bands at 49 k-points) on 16 vCPUs (AMD EPYC).", "Together these used 39 vCPU-minutes."]}}